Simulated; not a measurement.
{"formula": "CsTl2TiBr6", "space_group": "C2/m", "property": "magnetic ground state among collinear orders", "method": {"name": "r²SCAN+U+rVV10 (U = 1.4 eV on Ti)", "program": "dft", "known_error": "On oxides and halides with a U in our tests, it told rightly whether a magnet has a net moment or is an antiferromagnet in 158 of 184, missed measured ordered moments by 0.3 μB on average, and gave an order to 10 of 11 that really have none. Its competing phases and elements may have used any of our builds. Put on one zero, their energies agreed within 0.13 meV per atom in nine of ten, but about one magnetic run in fifty ended in another state."}, "notes": ["The moments are spins alone, and a site's is that within a sphere whose radius is about 0.4 of its atom's shortest bond.", "The values with spin–orbit coupling rest on a further run, with no atom moved and the spins started along c. All the others leave it out.", "In our tests on five chlorides and bromides, the gap in r²SCAN with a U was up to 1.5 eV too narrow.", "A U can give moments to a compound with one d electron that really has none, as it does the metal SrVO₃, and VO₂, whose ions really pair.", "With a U, an order of the d orbitals can distort a crystal far more than it really does."], "caution": "Some of these results are doubtful; see the notes after them.", "values": {"magnetic_order": "antiferromagnetic", "kind_of_order_is_decided_in_this_method": false, "net_moment_μB_per_formula_unit": 0.0, "site_moments_μB": {"Ti": [0.88, -0.88]}, "with_spin_orbit": {"sizes_of_spin_moments_μB": {"Ti": 0.88}}, "without_it_on_the_same_k_points": {"sizes_of_spin_moments_μB": {"Ti": 0.88}}, "list_of_orders": [{"order": "the ground state's order (spins opposed in half of the Ti–Ti pairs at 7.28 Å and none at 8.42 Å)", "energy_meV_per_magnetic_atom": -80}, {"order": "spins opposed in half of the Ti–Ti pairs at 7.28 Å and all at 8.42 Å", "energy_meV_per_magnetic_atom": -80}, {"order": "spins opposed in 3/4 of the Ti–Ti pairs at 7.28 Å and none at 8.42 Å", "energy_meV_per_magnetic_atom": -80}, {"order": "spins opposed in 3/4 of the Ti–Ti pairs at 7.28 Å and all at 8.42 Å", "energy_meV_per_magnetic_atom": -80}, {"order": "spins opposed in all of the Ti–Ti pairs at 7.28 Å and all at 8.42 Å", "energy_meV_per_magnetic_atom": -80}, {"order": "parallel spins", "energy_meV_per_magnetic_atom": 0}]}, "structure": {"cell": {"a": 12.485, "b": 7.473, "c": 8.42, "beta": 113.34}, "sites": [["Cs", "2a", 0, 0, 0], ["Tl", "4i", 0.2103, 0, 0.694], ["Ti", "2d", 0, 0.5, 0.5], ["Br", "4i", 0.3173, 0, 0.2131], ["Br", "8j", 0.0908, 0.256, 0.3717]], "relaxed_in": "r²SCAN+U+rVV10 (U = 1.4 eV on Ti)", "starting_structure": "a calculated one from the Alexandria database"}, "ground_state": {"method": "r²SCAN+U+rVV10", "program": "dft", "energy_above_hull_meV_per_atom": 64}, "notes_on_the_results": {"notes": ["By their coarse meshes of k-points, the list's energies can be several meV off.", "The crystal's relaxation began in space group R3 with 10 atoms in the primitive cell, and didn't keep that symmetry, though it ended within 0.03 Å of some that it had lacked.", "The magnetic order is undecided, since the lowest states are too close to rank with confidence. One of them has a net moment of 1.0 μB per formula unit, and the values are for another. Spins are opposed in half of the Ti–Ti pairs at 7.28 Å and in all at 7.47 Å. The spins form alternating (110) layers, 6.3 Å apart. With its spins parallel, the net moment is 1.00 μB per formula unit, which counts the spin outside the spheres too.", "This is the lowest state found from 14 collinear starts. The list's distances and energies, per Ti, are from rougher runs with fewer k-points, on the structure relaxed from parallel spins. With the two compared states relaxed and with the full k-points, this state lies 0.5 meV per Ti below parallel spins. The list leaves out further states, from −80 up.", "The list's differences are far larger than the final runs', so its states probably have other fillings of the orbitals, and those differences aren't couplings of the spins.", "The electrons with a U may settle in several states, and this is the lowest that a search found in this cell. The orbitals with a U have less symmetry than the starting structure, and the atoms were free to follow. A run that starts from free atoms' orbitals, with high parallel spins, ends instead in a metal. That lies 42 meV per atom above the lowest state that a search of the orbitals finds, with both on a starting guess that a learned potential had relaxed and DFT hadn't."]}}